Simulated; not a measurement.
{"formula": "C10H7Br5O", "space_group": "P-1", "property": "band gap", "method": {"name": "HSE06, without phonons or spin–orbit coupling, but for the values that name the coupling", "program": "dft", "known_error": "In our tests on crystals of molecules or rare-gas atoms, HSE06's gap was 2 to 4.6 eV narrower than our G₀W₀'s and 3.8 narrower than one measured band gap, though 0.3 above one edge of absorption."}, "notes": ["HSE06's band edges were sought on its k-mesh, at points where the ground state's bands lie at or near their edges, and where its own levels pointed to a narrower gap. So a place that symmetry doesn't fix is usually taken from those bands, and is only rough.", "Coordinates of k are in the reciprocal axes of the conventional cell."], "structure": {"cell": {"a": 8.777, "b": 8.824, "c": 9.39, "alpha": 100.26, "beta": 110.13, "gamma": 100.23}, "sites": [["C", "2i", 0.0506, 0.0876, 0.2995], ["C", "2i", 0.0516, 0.2251, 0.6914], ["C", "2i", 0.1112, 0.8339, 0.3185], ["C", "2i", 0.1299, 0.2465, 0.2878], ["C", "2i", 0.1113, 0.9717, 0.7112], ["C", "2i", 0.1614, 0.9901, 0.3133], ["C", "2i", 0.1649, 0.1292, 0.7078], ["C", "2i", 0.3159, 0.249, 0.3538], ["C", "2i", 0.3235, 0.0762, 0.3107], ["C", "2i", 0.439, 0.258, 0.8813], ["H", "2i", 0.0999, 0.3487, 0.3452], ["H", "2i", 0.3225, 0.0417, 0.1921], ["H", "2i", 0.3619, 0.2936, 0.4812], ["H", "2i", 0.4351, 0.0539, 0.3921], ["H", "2i", 0.4381, 0.6989, 0.1211], ["H", "2i", 0.3996, 0.356, 0.935], ["H", "2i", 0.4428, 0.1675, 0.9473], ["O", "2i", 0.3239, 0.189, 0.7198], ["Br", "2i", 0.0434, 0.2482, 0.0625], ["Br", "2i", 0.1283, 0.4372, 0.6886], ["Br", "2i", 0.2591, 0.7016, 0.3265], ["Br", "2i", 0.2642, 0.8434, 0.7336], ["Br", "2i", 0.4634, 0.3948, 0.2942]], "relaxed_in": "r²SCAN+rVV10", "starting_structure": "a measured one from the Crystallography Open Database"}, "values": {"band_gap_eV": 4.18, "gap_type": "indirect", "valence_top_at": "zone-boundary point k = (0, 0.5, 0)", "conduction_bottom_at": "zone-boundary point k = (0, 0.5, −0.5)", "least_direct_gap_eV": 4.27, "least_direct_gap_at": "near k = (0.08, 0.43, −0.29)", "band_gap_with_spin_orbit_eV": 4.17}, "ground_state": {"method": "r²SCAN+rVV10", "program": "dft", "energy_above_hull_meV_per_atom": 225, "band_gap_eV": 3.44, "magnetic_order": "none"}, "notes_on_the_results": {"notes": ["The gap with spin–orbit coupling is HSE06's, less the 0.01 eV that the coupling takes from the gap in r²SCAN on this structure."]}, "run_times": {"this_property": ["HSE06 single point with band energies (46 atoms, 12 k-points, bands at 7 k-points): 23 s on 32 vCPUs (AMD EPYC).", "r²SCAN single point, 2 runs (46 atoms): 8 s (18 k-points) and 23 s (80 k-points) on 16 vCPUs (AMD EPYC).", "r²SCAN single point with band energies, 3 runs (46 atoms, 18 k-points): from 10 s (bands at 15 k-points) to 25 s (bands at 76 k-points) on 16 vCPUs (AMD EPYC), summing to 55 s.", "r²SCAN+SOC single point with band energies (46 atoms, 18 k-points, with a search for the band edges over many further k-points): 25 s on 16 vCPUs (AMD EPYC).", "Together these used 42 vCPU-minutes.", "Of these, the runs added for a study of the band edges with spin–orbit coupling (methods run: r²SCAN, r²SCAN+SOC) used 30 vCPU-minutes.", "A calculation may also rest on runs that weren't added for it."]}}